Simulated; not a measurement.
{"formula": "KRuRhAs2", "space_group": "I-4m2", "property": "Bader charges", "method": {"name": "r²SCAN, with Bader's analysis of the density", "program": "our DFT code", "known_error": "In our tests on over 100 crystals, our DFT code's and VASP's mean charges of an element differed by 0.01 e in the median, and by about 0.3 e at most, in perchlorates, where our DFT code's match a calculation with all the electrons."}, "notes": ["A Bader charge is not an oxidation state: in a salt it's usually smaller, and in an alloy it also counts how the atoms share the space.", "Our own script averages the atoms' charges, and gives any maximum of the density on a bond between two like atoms of a non-metal or metalloid to those atoms.", "Electrons between the atoms, as in an electride, count as an atom's unless the density has a maximum there."], "values": {"mean_charges_e": {"K": 0.8, "Ru": -0.05, "Rh": -0.27, "As": -0.25}, "mean_basin_volumes_Å3": {"K": 21.0, "Ru": 18.7, "Rh": 18.9, "As": 25.0}}, "structure": {"cell": {"a": 4.037, "c": 13.329}, "sites": [["K", "2a", 0, 0, 0], ["Ru", "2c", 0, 0.5, 0.25], ["Rh", "2d", 0, 0.5, 0.75], ["As", "4e", 0, 0, 0.3495]], "relaxed_in": "r²SCAN", "starting_structure": "a calculated one from the Open Quantum Materials Database"}, "ground_state": {"method": "r²SCAN", "program": "our DFT code", "energy_above_hull_meV_per_atom": 0, "magnetic_order": "none"}, "run_times": {"this_property": ["Our DFT code, r²SCAN single point with Bader charges (5 atoms, 800 k-points): 24 s on 4 vCPUs (Intel Xeon)."]}}